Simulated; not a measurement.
{"formula": "LaHAt2", "space_group": "P6_3/mmc", "property": "spin–orbit splittings at the band edges", "method": {"name": "r²SCAN with spin–orbit coupling", "program": "dft", "known_error": "In our tests on 11 semiconductors with no atom heavier than tellurium, r²SCAN's split-off energies were typically 5% under the measured ones (in Carrier and Wei, arXiv:cond-mat/0403409), while its gaps are usually too narrow, and its spin splittings have had only one test against measurement (Sakano et al., arXiv:1205.3005)."}, "notes": ["The bands, and so the gap, were made self-consistent with spin–orbit coupling, with no atom moved.", "The crystal has an inversion, which with time reversal keeps every level twofold, so no band's spins are split.", "The remaining notes are on the crystal's structure and ground state.", "Nearly all the compounds of At from which the hull is built are copies of like elements' compounds, so a missing competing phase is likelier than usual.", "Spin–orbit coupling, left out unless a result names it, is strong in At. In our r²SCAN tests it raised four astatides' formation energies by 0.2 eV per At atom, lowered KAtF₄'s by as much, and narrowed the astatides' gaps by up to 0.9 eV.", "The gap in r²SCAN+rVV10 is typically 20 to 30% too narrow, by our tests.", "With spin–orbit coupling a gap in r²SCAN+rVV10 is usually too narrow, so it needn't be nearer the real one than the gap without."], "structure": {"cell": {"a": 4.262, "c": 16.044}, "sites": [["La", "2b", 0, 0, 0.25], ["H", "2c", "1/3", "2/3", 0.25], ["At", "4f", "1/3", "2/3", 0.6079]], "relaxed_in": "r²SCAN+rVV10", "starting_structure": "a guess, made by putting other elements into another crystal's structure, with its cell estimated from like compounds, by learned potentials and a fit to DFT's volumes"}, "values": {"r²SCAN_gap_without_the_coupling_eV": 3.04, "r²SCAN_gap_with_the_coupling_eV": 2.38, "valence_top_at": "Γ", "conduction_bottom_at": "Γ", "valence_spin_splitting_meV": 0, "valence_spin_splitting_coefficient_α_eV_Å": 0, "conduction_spin_splitting_meV": 0, "conduction_spin_splitting_coefficient_α_eV_Å": 0}, "ground_state": {"method": "r²SCAN+rVV10", "program": "dft", "energy_above_hull_meV_per_atom": 0, "magnetic_order": "none"}, "notes_on_the_results": {"notes": ["Without the coupling, neither edge is a threefold level that lies clear of the other bands, so no split-off energy is given."]}, "run_times": {"this_property": ["r²SCAN single point, 2 runs (8 atoms): 13 s (54 k-points) and 20 s (243 k-points) on 4 vCPUs (Intel Xeon).", "r²SCAN single point with band energies, 3 runs (8 atoms, 54 k-points): from 11 s (bands at 3 k-points) to 15 s (bands at 46 k-points) on 4 vCPUs (Intel Xeon), summing to 40 s.", "r²SCAN+SOC single point with band energies (8 atoms, 54 k-points, with a search for the band edges over many further k-points): 86 s on 16 vCPUs (Intel Xeon).", "Together these used 28 vCPU-minutes."]}}